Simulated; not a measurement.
{"formula": "LaAg2Al5", "space_group": "Immm", "property": "electric field gradients and quadrupole couplings", "method": {"name": "r²SCAN", "program": "dft", "known_error": "In our tests on 74 crystals, 83 quadrupole couplings of various elements lay typically 10% from the measured ones, and within 25% four times in five, though small ones can be far off."}, "notes": ["The gradients are for atoms at rest. Vzz is the tensor's principal value of largest size. A coupling is the size of eQVzz/h, for the isotope's tabulated quadrupole moment Q (Stone, IAEA, INDC(NDS)-0833, 2021). A site's number counts its element's sites in the structure's order."], "caution": "Some of these results are doubtful; see the notes after them.", "structure": {"cell": {"a": 4.178, "b": 7.364, "c": 10.163}, "sites": [["La", "2a", 0, 0, 0], ["Ag", "4j", 0.5, 0, 0.2502], ["Al", "2d", 0.5, 0, 0.5], ["Al", "8l", 0, 0.1854, 0.3601]], "relaxed_in": "r²SCAN", "starting_structure": "a calculated one from the Alexandria database"}, "values": {"sites": {"La": {"Vzz_1e21_V_per_m2": 6.78, "asymmetry": 0.74, "isotope": "139La", "quadrupole_coupling_size_MHz": 33.8, "highest_NQR_line_MHz": 6.81}, "Ag": {"Vzz_1e21_V_per_m2": -1.09, "asymmetry": 0.82}, "Al1": {"Vzz_1e21_V_per_m2": -1.38, "asymmetry": 0.66, "Vzz_axis": "along c (towards a neighbouring Ag)", "isotope": "27Al", "quadrupole_coupling_size_MHz": 4.88, "highest_NQR_line_MHz": 1.37}, "Al2": {"Vzz_1e21_V_per_m2": -1.89, "asymmetry": 0.03, "Vzz_axis": "along b (towards a neighbouring Al)", "isotope": "27Al", "quadrupole_coupling_size_MHz": 6.69, "highest_NQR_line_MHz": 2.01}}}, "ground_state": {"method": "r²SCAN", "program": "dft", "energy_above_hull_meV_per_atom": 35, "magnetic_order": "none"}, "notes_on_the_results": {"notes": ["By Löwdin's projections, Al1's p orbital along the axis of Vzz holds 0.86 electrons, and the two across it 0.73 each on average; Al2's p orbital along the axis of Vzz holds 0.86 electrons, and the two across it 0.73 each on average. These counts move charge from anions to cations, so they compare only between sites with like neighbours, and to about 0.03 electron. In our tests an imbalance of under 0.2 electron followed the gradient poorly.", "At La and Ag, a coarser mesh of k-points may change the gradient by up to a quarter, or by 0.04 × 10²¹ V/m² where it is small.", "Where the asymmetry is near 1, Vzz's sign and axis say little."]}, "run_times": {"this_property": ["r²SCAN single point with electric field gradients, 2 runs (8 atoms): 8 s (1,215 k-points) and 15 s (2,560 k-points) on 16 vCPUs (AMD EPYC).", "r²SCAN single point (8 atoms, 576 k-points): 18 s on 4 vCPUs (AMD EPYC).", "Together these used 7.3 vCPU-minutes."]}}